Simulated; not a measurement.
{"formula": "KFeF3", "space_group": "Cmmm", "property": "altermagnetism and spin splitting", "method": {"name": "r²SCAN+U (U = 2.5 eV on Fe)", "program": "dft", "known_error": "Its classing of a given order agreed with a second analysis for all 137 antiferromagnets in our tests, so it is as sure as the calculated order and structure."}, "notes": ["The remaining notes are on the crystal's structure and ground state.", "In our tests on five chlorides and bromides, the gap in r²SCAN with a U was up to 1.5 eV too narrow. We have tested no fluoride, whose gap may be several eV too narrow.", "r²SCAN+U can choose the wrong magnetic order, or give one to a crystal that really has none.", "With a U, an order of the d orbitals can distort a crystal far more than it really does."], "values": {"is_altermagnet": false, "largest_spin_moment_within_a_sphere_μB": 3.46}, "measured": ["Measured on KFeF3 (perovskite, Pm-3m): ordered moment 4.4 μB (for Fe, neutron diffraction).", "Measured on KFeF3 (Pm-3m): ordered moment 4.42 μB (for Fe)."], "structure": {"cell": {"a": 5.673, "b": 5.9, "c": 4.172}, "sites": [["K", "2a", 0, 0, 0], ["Fe", "2c", 0.5, 0, 0.5], ["F", "2b", 0.5, 0, 0], ["F", "4f", 0.25, 0.25, 0.5]], "relaxed_in": "r²SCAN+U (U = 2.5 eV on Fe)", "starting_structure": "a measured one from the Crystallography Open Database"}, "ground_state": {"method": "r²SCAN+U", "program": "dft", "energy_above_hull_meV_per_atom": 0, "magnetic_order": "antiferromagnetic"}, "notes_on_the_results": {"notes": ["In the calculated order, spins are opposed in all of the Fe–Fe pairs at 4.09 Å and in all at 4.17 Å. The real crystal's pattern can be another.", "It isn't an altermagnet, since a translation takes one spin's atoms to the other's, which makes the two spins' bands the same at every k-point. None of the orders that were searched is one.", "The remaining notes are on the crystal's structure and ground state.", "The crystal's relaxation began in space group Pm-3m with 5 atoms in the primitive cell, and didn't keep that symmetry."]}}